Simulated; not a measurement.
{"series": "Capture at the levels of N_O–Ta_Hf in Hf₀.₅Zr₀.₅O₂ in hafnia's polar orthorhombic form, with Hf and Zr in alternate (001) planes", "what_changes": "the charge", "about": "These values are gathered from the members' own records, and the series may have further members that aren't given here. A pair of members is compared in the methods that have both. The methods disagree on it if two put it in opposite orders, each by more than any stated margin, and it's otherwise too close to tell if one is within that margin. Signs are counted likewise. A percentage is null where the mean size is within the margin. Agreement between methods doesn't show that they're right.", "quantities": [{"quantity": "the level above the valence band, in eV", "methods_and_checks": ["DFT, in supercells of 120 to 224 sites, with the screened hybrid HSE06, r²SCAN with 1/ε∞ of exact exchange (DD-r²SCAN), the middle-range hybrid HISS and plain r²SCAN. Each has its own band edges and its own curves, along the line between the two charges' minima. A small v is a vacancy. HSE06's levels passed their lab check, missing 55 measured ones, mostly in Si, Ge and GaN, by 0.13 eV on average (10% of the gap), while HISS's and r²SCAN's failed it. HSE06's differences within a host missed by 0.14 eV, nearly their own mean size, its only three in oxides were about 0.4 eV too shallow, and no gate oxide or silicon nitride was checked."], "members": [{"member": "(+2/+1)", "note": "It lies on site 2 of O's 4 kinds (2 Hf and 1 Zr at a mean 2.11 Å in the crystal). +1 is never the stable charge. Its own record has further notes.", "HSE06": 1.64, "DD-r²SCAN": 1.75, "HISS": 2.08, "r²SCAN": 0.66}, {"member": "(0/-1)", "note": "It lies on site 3 of O's 4 kinds (2 Hf and 2 Zr at a mean 2.19 Å in the crystal).", "HSE06": 5.01, "DD-r²SCAN": 5.35, "HISS": 5.57, "r²SCAN": 4.24}, {"member": "(-1/-2)", "note": "It lies on site 3 of O's 4 kinds (2 Hf and 2 Zr at a mean 2.19 Å in the crystal). Its own record has further notes.", "HSE06": 5.16, "DD-r²SCAN": 5.63, "HISS": 6.02, "r²SCAN": 4.34}, {"member": "(-2/-3)", "note": "It lies on site 3 of O's 4 kinds (2 Hf and 2 Zr at a mean 2.19 Å in the crystal). -3 is never the stable charge. It's outside the gap in r²SCAN.", "HSE06": 5.34, "DD-r²SCAN": 5.72, "HISS": 6.07, "r²SCAN": 4.51}], "agreement": {"margin": 0.03, "all methods": {"on_each_member's_sign": {"agree": 4, "disagree": 0}, "on_each_pair's_order": {"agree": 6, "disagree": 0}}, "DD-r²SCAN against HSE06": {"on_each_member's_sign": {"agree": 4, "disagree": 0}, "on_each_pair's_order": {"agree": 6, "disagree": 0}, "mean_difference": 0.325, "mean_absolute_difference_as_percent_of_the_mean_size": 7.6, "mean_absolute_difference_in_changes_between_members_as_percent_of_their_mean_size": 10.0}, "HISS against HSE06": {"on_each_member's_sign": {"agree": 4, "disagree": 0}, "on_each_pair's_order": {"agree": 6, "disagree": 0}, "mean_difference": 0.648, "mean_absolute_difference_as_percent_of_the_mean_size": 15.1, "mean_absolute_difference_in_changes_between_members_as_percent_of_their_mean_size": 12.7}, "r²SCAN against HSE06": {"on_each_member's_sign": {"agree": 4, "disagree": 0}, "on_each_pair's_order": {"agree": 6, "disagree": 0}, "mean_difference": -0.85, "mean_absolute_difference_as_percent_of_the_mean_size": 19.8, "mean_absolute_difference_in_changes_between_members_as_percent_of_their_mean_size": 5.7}}}, {"quantity": "the mean of the two charges' relaxation energies, in eV", "methods_and_checks": ["DFT, in supercells of 120 to 224 sites, with the screened hybrid HSE06, r²SCAN with 1/ε∞ of exact exchange (DD-r²SCAN), the middle-range hybrid HISS and plain r²SCAN. Each has its own band edges and its own curves, along the line between the two charges' minima. A small v is a vacancy. These missed their lab check: 20 in HSE06, mostly in GaN, were too large by 0.17 eV on average (53% of their mean), as an offset and not a factor, though changes within a host were good to 28%."], "members": [{"member": "(+2/+1)", "note": "It lies on site 2 of O's 4 kinds (2 Hf and 1 Zr at a mean 2.11 Å in the crystal). +1 is never the stable charge. Its own record has further notes.", "HSE06": 2.73, "DD-r²SCAN": 2.83, "HISS": 2.98, "r²SCAN": 2.44}, {"member": "(0/-1)", "note": "It lies on site 3 of O's 4 kinds (2 Hf and 2 Zr at a mean 2.19 Å in the crystal). r²SCAN's rests on an extended curve.", "HSE06": 0.84, "DD-r²SCAN": 0.9, "HISS": 0.96, "r²SCAN": 0.72}, {"member": "(-1/-2)", "note": "It lies on site 3 of O's 4 kinds (2 Hf and 2 Zr at a mean 2.19 Å in the crystal). Its own record has further notes. r²SCAN's rests on an extended curve.", "HSE06": 1.16, "DD-r²SCAN": 1.23, "HISS": 1.34, "r²SCAN": 0.94}, {"member": "(-2/-3)", "note": "It lies on site 3 of O's 4 kinds (2 Hf and 2 Zr at a mean 2.19 Å in the crystal). -3 is never the stable charge. HSE06's and r²SCAN's rest on an extended curve.", "HSE06": 0.98, "DD-r²SCAN": 1.01, "HISS": 1.05, "r²SCAN": 0.93}], "agreement": {"margin": 0.03, "all methods": {"on_each_member's_sign": {"agree": 4, "disagree": 0}, "on_each_pair's_order": {"agree": 5, "disagree": 0}}, "DD-r²SCAN against HSE06": {"on_each_member's_sign": {"agree": 4, "disagree": 0}, "on_each_pair's_order": {"agree": 6, "disagree": 0}, "mean_difference": 0.065, "mean_absolute_difference_as_percent_of_the_mean_size": 4.6, "mean_absolute_difference_in_changes_between_members_as_percent_of_their_mean_size": 3.8}, "HISS against HSE06": {"on_each_member's_sign": {"agree": 4, "disagree": 0}, "on_each_pair's_order": {"agree": 6, "disagree": 0}, "mean_difference": 0.155, "mean_absolute_difference_as_percent_of_the_mean_size": 10.9, "mean_absolute_difference_in_changes_between_members_as_percent_of_their_mean_size": 10.3}, "r²SCAN against HSE06": {"on_each_member's_sign": {"agree": 4, "disagree": 0}, "on_each_pair's_order": {"agree": 5, "disagree": 0}, "mean_difference": -0.17, "mean_absolute_difference_as_percent_of_the_mean_size": 11.9, "mean_absolute_difference_in_changes_between_members_as_percent_of_their_mean_size": 14.0}}}, {"quantity": "the classical barrier to capturing an electron, in eV, where the level is in the gap and the curves give one under 2.5", "methods_and_checks": ["DFT, in supercells of 120 to 224 sites, with the screened hybrid HSE06, r²SCAN with 1/ε∞ of exact exchange (DD-r²SCAN), the middle-range hybrid HISS and plain r²SCAN. Each has its own band edges and its own curves, along the line between the two charges' minima. A small v is a vacancy. These missed their lab check: half of 16 in HSE06 were 0.12 to 2.3 eV where the measured activation energy is under 0.09, so a high one doesn't show that the real capture is slow."], "members": [{"member": "(+2/+1)", "note": "It lies on site 2 of O's 4 kinds (2 Hf and 1 Zr at a mean 2.11 Å in the crystal). +1 is never the stable charge. Its own record has further notes. HSE06's is not found, as the level stops moving. HISS's rests on an extended curve. In HSE06 and r²SCAN the carrier moves to other atoms on the way to the conduction band, and the curves follow it.", "HISS": 0.0}, {"member": "(0/-1)", "note": "It lies on site 3 of O's 4 kinds (2 Hf and 2 Zr at a mean 2.19 Å in the crystal). DD-r²SCAN's and r²SCAN's rest on an extended curve.", "HSE06": 0.01, "DD-r²SCAN": 0.01, "HISS": 0.0, "r²SCAN": 0.07}, {"member": "(-1/-2)", "note": "It lies on site 3 of O's 4 kinds (2 Hf and 2 Zr at a mean 2.19 Å in the crystal). Its own record has further notes.", "DD-r²SCAN": 0.09}, {"member": "(-2/-3)", "note": "It lies on site 3 of O's 4 kinds (2 Hf and 2 Zr at a mean 2.19 Å in the crystal). -3 is never the stable charge.", "DD-r²SCAN": 0.05}]}]}